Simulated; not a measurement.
{"formula": "EuIrGe3", "space_group": "I4mm", "property": "the thermal expansion, the Grüneisen parameter, and the volume and bulk modulus when warm", "method": {"name": "quasi-harmonic phonons, starting from the crystal as relaxed in r²SCAN", "program": "The DFT code; the learned potential PET-OMat", "settings": {"functional": "r2SCAN", "axes": false}, "run_in": "r²SCAN", "by_quantity": ["bulk modulus: r²SCAN, Reuss's bound at 300 K", "Grüneisen parameter: r²SCAN, quasi-harmonic to first order, at 300 K", "heat capacity: r²SCAN, quasi-harmonic to first order, at constant pressure, with the electrons' part, if any, at 300 K", "linear thermal expansion: r²SCAN, quasi-harmonic to first order, at 300 K; a mean over directions", "mean linear thermal expansion: r²SCAN, quasi-harmonic to first order; a mean over directions"], "in_general": "Phonons at a few wavevectors are calculated with the crystal pulled and pushed, after relaxing it in the chosen functional. Grüneisen's relation gives the expansion, at the volume of 0 K. Further anharmonicity and magnetic disorder are left out. For 50 simple crystals at 300 K, PBEsol and r²SCAN were typically 5–10% off measurement, and one time in ten a quarter off (Adachi, 2009; Corruccini and Gniewek, 1961; others). The DFT code gives the forces and stresses. Our own scripts take the compliance and the phonons by finite differences, and sum over the modes. Learned potentials, on structures that they relaxed, usually guide the choice of wavevectors and swelling.", "caveats": ["Learned potentials only chose its wavevectors and screened its stability.", "Here the full approximation takes each frequency as a straight line in the strain. In our test on seven cubic crystals, a fifth to a third of its rise over the first-order value came from that simplification.", "This first-order formula was chosen here over the full quasi-harmonic one because it matched measured expansions better, and this crystal may have been among those compared."]}, "notes": ["Thermal expansion, quasi-harmonic to first order, in the DFT code with r²SCAN. The phonons are frozen waves at 3 special wavevectors, in supercells of up to 20 atoms, with the crystal pulled and pushed by up to 0.8%. The wavevectors were chosen by the learned potential PET-OMat, which gives 10.6 × 10⁻⁶/K for the mean coefficient, on a structure that the potential relaxed and DFT didn't. In our tests such a set typically missed a denser one's mean coefficient by 1%, and one time in ten by 4%."], "values": {"mean_linear_thermal_expansion_at_300_K_by_r²SCAN_in_10⁻⁶/K": 10.7, "mean_linear_thermal_expansion_from_300_to_1000_K_by_r²SCAN_in_10⁻⁶/K": 11.1, "mean_Grüneisen_parameter_at_300_K_by_r²SCAN": 1.59, "thermal_pressure_coefficient_at_300_K_by_r²SCAN_in_MPa/K": 3.23, "Reuss_bulk_modulus_at_300_K_by_r²SCAN_in_GPa": "97.5 (and 101.9 at 0 K without vibrations)", "heat_capacity_at_constant_pressure_at_300_K_by_r²SCAN_in_J/(K·mol_of_atoms)": 24.6, "volume_at_300_K_with_vibrations_by_r²SCAN_in_Å³_per_atom": "19.91 (and 19.70 without them)", "mean_linear_thermal_expansion_at_300_K_in_the_full_quasi-harmonic_approximation_by_r²SCAN_in_10⁻⁶/K": 11.4, "share_of_the_positive_part_of_the_expansion_at_300_K_that_modes_with_a_negative_Grüneisen_parameter_cancel_by_r²SCAN_in_%": 0}, "structure": {"cell": {"a": 4.426, "c": 10.055}, "sites": [["Eu", "2a", 0, 0, 0], ["Ir", "2a", 0, 0, 0.346], ["Ge", "2a", 0, 0, 0.5831], ["Ge", "4b", 0, 0.5, 0.2414]], "relaxed_in": "r²SCAN", "starting_structure": "a calculated one from the Materials Project"}, "notes_on_the_results": {"notes": ["At 300 K the mean linear coefficient is 10.7 × 10⁻⁶/K. The mean coefficient is 7.8 at 100 K, 10.1 at 200 K, 11.0 at 400 K, 11.1 at 500 K, 11.2 at 700 K, 11.3 at 1000 K and 11.4 at 1300 K, and averages 11.1 from 300 to 1000 K. The modes and the stiffness are kept as at 0 K, so a real crystal's coefficient usually rises further when hot.", "At 300 K the coefficient is the mean Grüneisen parameter, 1.59, times the heat capacity, 2.04 J/(K cm³), over three times the bulk modulus, 100.4 GPa by Reuss's bound, all at the volume that zero-point motion gives at 0 K. The first two multiply to the thermal pressure coefficient, by which the pressure rises at fixed volume: 3.23 MPa/K. The full quasi-harmonic approximation, which lets the crystal soften as it swells, gives 11.4 × 10⁻⁶/K, which is no surer. Here the full approximation takes each frequency as a straight line in the strain. In our test on seven cubic crystals, a fifth to a third of its rise over the first-order value came from that simplification.", "The lowest third of the modes, at 75 cm⁻¹ on average and with 49% of their kinetic energy on Eu, have a Grüneisen parameter of 1.56, and add 3.6 × 10⁻⁶/K to the mean coefficient. For the middle third (125 cm⁻¹, 68% on Ge) those are 1.44 and 3.2, and for the highest (217 cm⁻¹, 81% on Ge) 1.82 and 3.9. In our test, a finer set of wavevectors typically moved such a parameter by under 0.1, but by up to 0.4, and a frequency by up to 6%. No mode at these wavevectors has a negative Grüneisen parameter.", "Zero-point motion changes the static crystal's volume by +0.35%, and warming to 300 K by a further +0.71%, which makes 19.91 Å³ per atom. That takes the bulk modulus from the static crystal's 101.9 GPa to 97.5. The heat capacity at 300 K is 24.3 J/(K·mol of atoms) at constant volume, and 24.6 at constant pressure. Of each, 0.4 is the electrons'.", "The calculated modes' frequencies follow, in cm⁻¹ at the volume of 0 K, with each one's Grüneisen parameter under an even pressure in brackets. At q = (1/4, 0, 1/4), which stands for 25.0% of the zone: 43 (1.21), 43 (1.02), 75 (2.12), 85 (2.00), 90 (1.66), 95 (1.59), 106 (0.71), 123 (1.04), 141 (1.70), 142 (2.44), 161 (2.08), 193 (1.57), 243 (1.76), 250 (1.65), 251 (1.72). At q = (1/4, 0, 3/4), which stands for 25.0% of the zone: 59 (1.60), 64 (0.67), 77 (1.98), 80 (1.91), 91 (1.81), 100 (0.63), 110 (1.30), 118 (1.46), 142 (1.75), 144 (2.34), 163 (2.04), 180 (1.54), 242 (1.72), 251 (1.73), 252 (1.70). At q = (1/2, 1/4, 1/4), which stands for 50.0% of the zone: 71 (1.50), 75 (1.83), 79 (1.48), 84 (1.40), 89 (1.42), 93 (1.00), 113 (0.83), 136 (1.61), 145 (1.59), 149 (1.97), 174 (2.22), 179 (2.13), 226 (1.69), 240 (1.80), 263 (1.60). Here q is in the reciprocal axes of the conventional cell.", "In DFT the crystal is stable at the wavevectors that were calculated, near the volume that zero-point motion gives it, and hasn't been tested elsewhere. The electrons are smeared by 0.25 eV, which can hide an instability that comes from states near the Fermi level. The crystal is stable throughout the zone in the learned potential PET-OMat, on a structure that the potential relaxed and DFT didn't. Left out are defects, melting and other changes of phase, and any anharmonicity beyond the modes' shift with strain. The spins keep their order at 0 K, so what its loss does to the volume, which makes Invar and other magnets shrink, is left out too. Eu keeps one valence at every temperature here, though in some real metals that changes, and the volume with it."], "on_the_method": {"caveats": ["The wavevectors were chosen by the learned potential PET-OMat, which gives 10.6 × 10⁻⁶/K for the mean coefficient, on a structure that the potential relaxed and DFT didn't. In our tests such a set typically missed a denser one's mean coefficient by 1%, and one time in ten by 4%.", "For the middle third (125 cm⁻¹, 68% on Ge) those are 1.44 and 3.2, and for the highest (217 cm⁻¹, 81% on Ge) 1.82 and 3.9. In our test, a finer set of wavevectors typically moved such a parameter by under 0.1, but by up to 0.4, and a frequency by up to 6%."]}}, "run_times": {"this_calculation": ["The learned potential PET-OMat, relaxation, and quasi-harmonic phonons in supercells (5-atom unit cell): 41 s on 4 vCPUs (AMD EPYC).", "r²SCAN single point, 98 runs (spin-polarised): from 28 s (10 atoms, 480 k-points) to 2.9 min (20 atoms, 96 k-points, 527 eV cutoff) on 16 vCPUs, summing to 1.8 h.", "Together these used 29 vCPU-hours."]}}